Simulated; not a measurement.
{"material": "amorphous SiO₂/largely crystalline HfO₂ with an oxide layer of 50% Dy and 50% V", "family": "dipole layers between amorphous silica and largely crystalline hafnia", "design": {"dopant": "Dy", "codopant": "V", "share": 50}, "added_cations_1e14_per_cm2": {"Dy": 3.63, "V": 3.63}, "method": "Learned potentials made this structure. NEP89 quenched the two films, and PET-MAD relaxed them, and then, with every mass set to 25 u, melted the middle of the stack at 5000 K, held it at 3200 K for 4.5 ps, cooled it to 1400 K in 9 ps and then to 100 K, and relaxed it. r²SCAN in our DFT code at 500 eV (PAW, Γ point, dipole correction) then relaxed it for up to 12 steps, towards 0.12 eV/Å. Atoms tagged 0 stayed where the potentials put them, and those tagged 2 moved as one body. The undoped stacks' and crystalline oxides' values were calculated beforehand in our DFT code, with the same PAW files. A threshold shift is the vacuum step of a blank, which is the same stack with a layer of HfO₂, less this stack's. The learned potential is poor for open 4f shells, so it melted Y in place of Dy, and only the DFT relaxation tells the two apart. There Dy is trivalent, with its 4f electrons held in the core, so their levels are left out of the gap.", "check_against_measurements": "This method missed its check: for six elements, differences between mean shifts were 0.32 V off, where 0.25 was allowed and predicting no change gives 0.44. That supports a large change's direction, and not its size. The other quantities are unchecked. Measured with Dy alone, in other stacks: about −0.25 V from a 1 nm cap, of which an unknown share reached the interface (Van Elshocht et al., Journal of Vacuum Science and Technology B 27, 209, 2009). No measured shift was compared for V.", "limits": "There is no silicon channel, gate metal or fixed charge, and the layer was put at the interface by hand. The potentials have no explicit long-range electrostatics. PET-MAD's energies favour large dipoles more than r²SCAN's do, so it probably exaggerates differences between layers. The slab's free faces can set its gap. The melt's height is fixed by an assumed volume for each oxide, which the added thickness mostly repeats.", "note": "This is one small glass. Its step scatters from glass to glass by 0.6 to 1.2 V, depending on the layer, so only the mean of many is a prediction. A state's shares are as our DFT code divides it among the atoms, and another division would give other shares.", "caution": "Some of these results are doubtful; see the notes after them.", "zero_of_the_shifts": "The blank only adds HfO₂ to HfO₂, which should shift nothing, yet its vacuum step lies 0.26 ± 0.05 V from that of the stack with no layer, for an unknown cause. So the zero of these shifts is unsure by about that much, and those from the blank were mostly more negative than the measured ones.", "threshold_shift_of_all_cells_V": {"mean": -0.297, "standard_error": 0.083, "cells": 126, "mean_from_the_stack_with_no_layer": -0.037}, "r2SCAN": {"vacuum_step_hafnia_less_silica_eV": -2.046, "slab_gap_eV": 2.624, "highest_filled_state_shares": {"O": 0.94, "Si": 0.01, "Hf": 0.04, "Dy": 0.02, "V": 0.0}, "lowest_empty_state_shares": {"O": 0.25, "Si": 0.01, "Hf": 0.0, "Dy": 0.01, "V": 0.72}, "threshold_shift_V": 0.681, "largest_force_left_eV_per_angstrom": 0.087, "dopants": {"Dy": {"effective_coordination_number": 5.35, "oxygen_bond_angstrom": 2.228, "share_of_its_oxygens_on_Si": 0.29, "share_of_its_oxygens_on_Hf": 0.57}, "V": {"effective_coordination_number": 3.72, "oxygen_bond_angstrom": 1.702, "share_of_its_oxygens_on_Si": 0.33, "share_of_its_oxygens_on_Hf": 0.27}}, "Si_O_Si_bridges": 42, "oxygens_on_one_Si": 12, "O_O_bonds": 0}, "structure_from_the_learned_potentials": {"cell_angstrom": [10.5, 10.5, 30.0], "elements": "O O O O O Si Si O Si Si Si Si O O O O O O Si O O O Si O Si Si O Si Si O O O O O O Si O O O O Si O O O O Si Si Si O O O Si Si Si O O O O O O O Si O O O Si O O Si Si O O Hf O O O Hf Hf O O O O Hf O O Hf O O Hf O Hf O O O Hf O O O O O Hf Hf O O O O O O O Hf O O O O O O O Hf Hf Hf Hf O O O O O Hf O O Hf Hf O O Hf Hf O O Hf Hf O Hf Hf O O Dy O O O V O O O O O O O Dy O Dy V O O V O V O O Dy", "tags": "000111011101001011000011101100111010001100010100101011000010011110001111122112112121112111222211122221122222211211121122211122222212112112111221111111111111111111111111", "positions_angstrom": [[0.65, 7.372, 8.826], [7.923, 1.244, 9.055], [8.606, 9.774, 6.042], [0.659, 5.234, 10.289], [2.839, 10.078, 11.013], [7.7, 6.833, 10.268], [7.054, 9.508, 6.484], [6.386, 7.264, 11.163], [7.887, 2.835, 9.398], [3.068, 4.641, 13.056], [3.577, 5.791, 7.417], [2.796, 9.115, 14.19], [9.646, 9.429, 8.349], [1.666, 3.479, 5.49], [8.788, 8.012, 10.27], [0.365, 2.667, 7.588], [10.397, 3.957, 12.342], [2.425, 7.352, 10.794], [6.63, 6.561, 7.22], [2.725, 1.775, 7.111], [2.504, 6.864, 6.818], [7.392, 6.573, 8.664], [0.901, 2.695, 12.612], [1.224, 1.765, 11.333], [5.29, 6.088, 17.189], [6.426, 0.661, 8.792], [5.663, 0.532, 10.197], [5.56, 3.039, 13.707], [10.016, 9.482, 6.781], [9.395, 3.806, 5.717], [7.045, 3.438, 14.091], [4.598, 4.328, 13.516], [6.685, 9.48, 12.724], [0.58, 0.2, 6.598], [5.385, 2.12, 12.368], [1.262, 1.297, 7.601], [8.175, 3.65, 8.03], [7.003, 2.709, 5.791], [6.364, 3.036, 10.087], [3.035, 4.955, 11.449], [0.353, 3.848, 6.441], [1.536, 0.612, 9.03], [5.041, 6.431, 7.508], [3.642, 2.036, 10.334], [3.737, 4.37, 6.671], [1.909, 8.777, 11.395], [5.783, 1.675, 6.1], [3.136, 2.977, 6.106], [5.912, 4.835, 16.506], [4.432, 2.27, 5.373], [0.18, 1.815, 13.779], [7.929, 3.869, 6.443], [2.223, 5.785, 10.319], [2.342, 1.017, 10.419], [6.676, 9.743, 8.057], [6.801, 7.912, 6.315], [5.627, 1.62, 7.734], [6.175, 0.134, 5.658], [2.406, 5.765, 13.958], [0.434, 5.36, 7.058], [0.163, 8.031, 6.365], [10.139, 8.472, 9.543], [0.478, 9.126, 10.735], [6.406, 7.157, 13.96], [1.733, 8.751, 13.001], [0.928, 6.899, 7.271], [2.892, 5.455, 8.848], [7.207, 5.324, 6.333], [5.231, 2.003, 10.779], [9.819, 4.56, 10.946], [9.16, 3.225, 10.293], [8.539, 5.585, 10.944], [10.389, 2.504, 19.337], [1.605, 0.06, 22.614], [10.349, 8.165, 24.624], [6.862, 6.494, 20.938], [6.954, 7.771, 19.227], [3.352, 1.477, 23.098], [2.373, 8.37, 15.604], [10.321, 1.239, 20.942], [6.853, 0.107, 24.569], [10.405, 9.827, 16.983], [10.35, 6.725, 23.101], [3.546, 1.242, 17.227], [10.377, 9.195, 20.308], [8.685, 5.2, 20.405], [5.1, 7.84, 22.811], [3.309, 9.164, 20.719], [1.604, 10.213, 20.449], [6.976, 3.968, 20.685], [5.101, 9.313, 24.199], [8.612, 5.312, 22.615], [3.351, 0.108, 24.571], [8.598, 7.838, 22.813], [3.33, 2.16, 19.093], [3.322, 1.251, 20.89], [5.257, 1.07, 19.058], [6.847, 8.166, 24.627], [5.101, 2.591, 22.807], [6.853, 5.356, 24.57], [5.102, 4.063, 24.198], [1.414, 5.282, 20.473], [8.63, 1.186, 18.927], [10.354, 5.356, 24.574], [3.352, 5.358, 24.572], [3.352, 8.168, 24.625], [8.612, 0.06, 22.615], [1.604, 5.31, 22.615], [10.354, 0.106, 24.572], [10.357, 8.025, 18.298], [4.776, 3.554, 19.418], [8.602, 2.589, 22.812], [3.384, 6.072, 20.816], [1.885, 9.098, 18.429], [8.677, 6.605, 18.958], [1.601, 7.838, 22.814], [6.974, 9.162, 20.756], [1.818, 10.35, 16.699], [3.35, 6.728, 23.1], [6.849, 6.727, 23.101], [1.602, 9.313, 24.2], [5.484, 6.167, 18.855], [8.675, 3.687, 18.782], [1.835, 3.609, 19.261], [5.106, 0.064, 22.614], [10.353, 2.916, 24.622], [8.602, 9.312, 24.2], [6.85, 2.917, 24.623], [1.604, 2.588, 22.81], [1.604, 4.062, 24.199], [8.659, 10.303, 20.46], [3.354, 2.916, 24.624], [5.208, 8.806, 18.996], [5.278, 5.095, 20.568], [6.851, 1.479, 23.099], [10.309, 3.932, 20.712], [6.335, 7.393, 16.937], [8.605, 4.062, 24.199], [5.138, 10.183, 20.498], [6.942, 1.217, 20.961], [6.881, 2.456, 19.325], [10.353, 1.475, 23.098], [5.103, 5.313, 22.613], [2.275, 3.225, 13.259], [8.313, 10.498, 16.819], [1.48, 1.082, 18.95], [1.032, 1.809, 16.534], [5.96, 10.428, 16.32], [10.458, 2.445, 15.402], [5.005, 2.108, 14.993], [2.615, 0.102, 14.806], [1.345, 6.563, 18.967], [8.365, 6.104, 15.467], [10.379, 4.095, 15.588], [4.225, 8.676, 13.429], [10.307, 6.404, 21.057], [3.351, 7.608, 19.046], [8.182, 8.809, 15.383], [7.831, 3.988, 15.967], [7.356, 7.385, 15.414], [6.554, 2.324, 17.235], [3.721, 6.4, 17.071], [5.229, 1.369, 16.528], [8.365, 9.106, 18.576], [5.801, 8.194, 12.67], [8.898, 1.924, 15.904], [0.019, 7.086, 16.691], [1.773, 6.258, 15.9]]}, "structure_after_r2SCAN": {"cell_angstrom": [10.5, 10.5, 30.0], "elements": "O O O O O Si Si O Si Si Si Si O O O O O O Si O O O Si O Si Si O Si Si O O O O O O Si O O O O Si O O O O Si Si Si O O O Si Si Si O O O O O O O Si O O O Si O O Si Si O O Hf O O O Hf Hf O O O O Hf O O Hf O O Hf O Hf O O O Hf O O O O O Hf Hf O O O O O O O Hf O O O O O O O Hf Hf Hf Hf O O O O O Hf O O Hf Hf O O Hf Hf O O Hf Hf O Hf Hf O O Dy O O O V O O O O O O O Dy O Dy V O O V O V O O Dy", "tags": "000111011101001011000011101100111010001100010100101011000010011110001111122112112121112111222211122221122222211211121122211122222212112112111221111111111111111111111111", "positions_angstrom": [[0.65, 7.372, 8.826], [7.923, 1.244, 9.055], [8.606, 9.774, 6.042], [0.771, 5.187, 10.415], [2.88, 10.083, 10.981], [7.777, 6.795, 10.245], [7.054, 9.508, 6.484], [6.472, 7.206, 11.156], [7.916, 2.83, 9.398], [3.336, 4.626, 12.951], [3.577, 5.791, 7.417], [3.035, 9.09, 14.101], [9.646, 9.429, 8.349], [1.666, 3.479, 5.49], [8.83, 7.998, 10.276], [0.365, 2.667, 7.588], [10.416, 3.84, 12.391], [2.486, 7.341, 10.783], [6.63, 6.561, 7.22], [2.725, 1.775, 7.111], [2.504, 6.864, 6.818], [7.392, 6.573, 8.664], [1.059, 2.687, 12.586], [1.302, 1.812, 11.265], [5.884, 5.762, 16.965], [6.426, 0.661, 8.792], [5.665, 0.498, 10.183], [5.759, 2.893, 13.583], [10.016, 9.482, 6.781], [9.395, 3.806, 5.717], [7.304, 3.222, 13.726], [4.819, 4.216, 13.496], [6.964, 9.452, 12.613], [0.58, 0.2, 6.598], [5.336, 1.984, 12.314], [1.262, 1.297, 7.601], [8.175, 3.65, 8.03], [7.003, 2.709, 5.791], [6.393, 3.021, 10.1], [3.292, 4.956, 11.359], [0.353, 3.848, 6.441], [1.536, 0.612, 9.03], [5.041, 6.431, 7.508], [3.672, 2.04, 10.232], [3.737, 4.37, 6.671], [1.977, 8.768, 11.376], [5.783, 1.675, 6.1], [3.136, 2.977, 6.106], [6.397, 4.453, 16.3], [4.432, 2.27, 5.373], [0.626, 1.648, 13.765], [7.929, 3.869, 6.443], [2.319, 5.769, 10.34], [2.391, 1.016, 10.37], [6.676, 9.743, 8.057], [6.801, 7.912, 6.315], [5.627, 1.62, 7.734], [6.175, 0.134, 5.658], [2.735, 5.808, 13.815], [0.434, 5.36, 7.058], [0.163, 8.031, 6.365], [10.167, 8.484, 9.546], [0.525, 9.102, 10.754], [6.614, 7.168, 13.916], [1.901, 8.719, 12.992], [0.928, 6.899, 7.271], [2.892, 5.455, 8.848], [7.207, 5.324, 6.333], [5.239, 1.978, 10.723], [9.887, 4.507, 10.984], [9.21, 3.211, 10.275], [8.632, 5.564, 10.935], [11.026, 2.036, 18.995], [2.246, -0.431, 22.377], [10.99, 7.674, 24.387], [7.475, 6.043, 20.709], [7.556, 7.343, 19.032], [3.993, 0.985, 22.861], [2.849, 8.276, 15.533], [10.964, 0.78, 20.674], [7.495, -0.384, 24.332], [10.893, 9.526, 16.898], [10.991, 6.234, 22.864], [4.088, 0.916, 17.046], [10.95, 8.731, 20.138], [9.324, 4.725, 20.161], [5.742, 7.348, 22.574], [3.929, 8.718, 20.504], [2.195, 9.726, 20.255], [7.604, 3.534, 20.478], [5.743, 8.822, 23.962], [9.254, 4.82, 22.378], [3.992, -0.384, 24.333], [9.239, 7.346, 22.576], [3.986, 1.742, 18.93], [4.005, 0.787, 20.691], [5.895, 0.623, 18.778], [7.489, 7.674, 24.39], [5.742, 2.1, 22.57], [7.494, 4.865, 24.333], [5.743, 3.571, 23.961], [2.046, 4.832, 20.207], [9.23, 0.764, 18.688], [10.995, 4.865, 24.337], [3.993, 4.867, 24.335], [3.993, 7.676, 24.388], [9.254, -0.432, 22.378], [2.245, 4.819, 22.378], [10.995, -0.386, 24.335], [10.872, 7.606, 18.135], [5.444, 3.114, 19.206], [9.243, 2.097, 22.575], [4.008, 5.636, 20.585], [2.402, 8.632, 18.278], [9.289, 6.192, 18.769], [2.242, 7.347, 22.577], [7.583, 8.717, 20.561], [2.259, 10.099, 16.715], [3.991, 6.236, 22.862], [7.49, 6.236, 22.864], [2.243, 8.821, 23.963], [6.059, 5.765, 18.629], [9.264, 3.254, 18.571], [2.529, 3.155, 19.074], [5.747, -0.427, 22.377], [10.994, 2.424, 24.385], [9.243, 8.82, 23.963], [7.491, 2.426, 24.386], [2.245, 2.097, 22.573], [2.245, 3.57, 23.962], [9.261, 9.878, 20.23], [3.995, 2.425, 24.387], [5.82, 8.39, 18.773], [5.913, 4.668, 20.336], [7.492, 0.987, 22.862], [10.96, 3.486, 20.384], [7.022, 6.988, 16.747], [9.246, 3.571, 23.962], [5.761, 9.755, 20.261], [7.556, 0.773, 20.717], [7.514, 2.055, 19.095], [10.994, 0.984, 22.861], [5.744, 4.821, 22.376], [2.435, 3.288, 13.156], [8.804, 10.144, 16.631], [2.181, 0.586, 18.765], [1.231, 1.647, 16.818], [6.469, 10.114, 16.003], [10.855, 2.166, 15.405], [5.404, 1.923, 14.91], [2.781, 0.044, 14.776], [1.958, 6.067, 18.642], [8.751, 5.771, 14.871], [10.659, 3.792, 15.484], [4.446, 8.739, 13.304], [10.954, 5.944, 20.811], [3.952, 7.194, 18.856], [8.78, 8.503, 15.14], [8.238, 3.673, 15.535], [7.87, 7.128, 15.129], [7.128, 1.961, 17.009], [4.356, 6.205, 16.82], [5.767, 1.046, 16.352], [8.926, 8.699, 18.375], [6.02, 8.206, 12.614], [9.276, 1.593, 15.648], [0.442, 6.797, 16.456], [2.337, 6.165, 15.818]]}, "notes_on_the_results": {"known_limit": "Where our DFT code holds a lanthanide's 4f shell in the core, it uses pslibrary's PAW files with an added f projector. That projector was set by agreement with VASP, so a repeat in VASP isn't wholly independent. "}, "run_times": ["melt and quench of 2 cells with the learned potential PET-MAD, 64 runs (168 atoms): 2,543 to 5,725 s each on 4 vCPUs (AMD EPYC, Intel Xeon).", "r²SCAN relaxation in our DFT code, 128 runs (168 atoms): 115 to 1,198 s each on 16 vCPUs (AMD EPYC, Intel Xeon).", "HSE06 single point in our DFT code, 4 runs (168 atoms): 693 to 1,513 s each on 16 vCPUs (AMD EPYC, Intel Xeon)."]}